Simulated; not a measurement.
{"formula": "Ni3RhSi2", "space_group": "Pmc2_1", "property": "orbital make-up of the electronic states", "method": {"name": "r²SCAN, with Löwdin's projections of the states", "program": "our DFT code", "known_error": "In our tests on 61 crystals, our DFT code and VASP agreed within 0.05 eV on a centre and 1 point on a share nine times in ten, but another choice of orbitals often changes a share by 10 to 60% of itself, and typically moves a centre by 0.1 eV, or by 0.3 for an early metal's d and 0.7 for a metal's p."}, "notes": ["Our DFT code projects the states on free atoms' orbitals, made orthogonal by Löwdin's method, and our own script averages over energy, so counts and shares are approximate.", "A shell's centre is the mean energy of the middle 80% of its filled states, over all its element's atoms, and its marks are the means around their 10% and 90% points. Its count includes its share of the bonds, so a formally empty shell has one too.", "Energies are from the Fermi level, and states are counted down to −12 eV, or −17 for Si 3p. A shell may have gaps between its marks, so its centre is a mean and needn't be a level. Weight in a distant band can pull a mark far out, and the centre too.", "Densities of states are of both spins, and are converged to about 5%, except beside narrow peaks and in dips. Those at the Fermi level are averaged over about 0.1 eV, so beside a steep edge they take in its tail.", "The rest of the states lies in shells that aren't named, such as most elements' outer s, or in no orbital, as between the atoms. Most metals' empty p shells aren't projected on, so their neighbours' counts and shares take in part of that weight."], "values": {"filled_shells": {"Ni 3d": {"electrons_per_atom": 8.9, "centre_eV": -2.29, "lower_mark_eV": -4.4, "upper_mark_eV": -0.9}, "Rh 4d": {"electrons_per_atom": 8.4, "centre_eV": -3.25, "lower_mark_eV": -6.0, "upper_mark_eV": -0.9}, "Si 3p": {"electrons_per_atom": 3.0, "centre_eV": -4.81, "lower_mark_eV": -7.3, "upper_mark_eV": -1.9}}, "states_at_the_fermi_level_per_eV_per_atom": 0.29, "mean_states_per_eV_per_atom_in_ranges_from_the_fermi_level": {"−1.5 to 0 eV": 1.03, "−0.3 to 0 eV": 0.3, "0 to 0.3 eV": 0.25, "0 to 1.5 eV": 0.3}, "shares_at_the_fermi_level_percent": {"Ni 3d": 51, "Rh 4d": 23, "Si 3p": 18, "the rest": 9}, "states_at_the_fermi_level_per_eV_per_atom_of_its_element": {"Ni 3d": 0.29, "Rh 4d": 0.39, "Si 3p": 0.15}}, "structure": {"cell": {"a": 3.599, "b": 6.893, "c": 5.549}, "sites": [["Ni", "2a", 0, 0.0738, 0], ["Ni", "2a", 0, 0.3004, 0.3976], ["Ni", "2b", 0.5, 0.1874, 0.6882], ["Rh", "2b", 0.5, 0.4244, 0.078], ["Si", "2a", 0, 0.3767, 0.7925], ["Si", "2b", 0.5, 0.1195, 0.2892]], "relaxed_in": "r²SCAN", "starting_structure": "a calculated one from the Alexandria database"}, "ground_state": {"method": "r²SCAN", "program": "our DFT code", "energy_above_hull_meV_per_atom": 0, "magnetic_order": "none"}, "notes_on_the_results": {"notes": ["Within 1.5 eV of the Fermi level the density of states, per eV and atom and averaged over about 0.1 eV, is highest (1.90) at the lower end of that range. Within 1.5 eV of the Fermi level it is lowest (0.17) at +0.50 eV."]}, "run_times": {"this_property": ["Our DFT code, r²SCAN single point with density of states (12 atoms, 350 k-points, 2,160-point k-mesh for the density of states): 72 s on 16 vCPUs (AMD EPYC)."]}}